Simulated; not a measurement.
{"formula": "BaPtV2O8", "space_group": "C2/m", "property": "refractive index and optical absorption", "method": {"name": "r²SCAN by independent particles, moved to HSE06's gap, without excitons, local fields, phonons or spin–orbit coupling", "program": "dft", "known_error": "In our tests on 54 crystals with direct gaps over 1.2 eV, it missed the refractive index measured below the gap by 3% on average, while Abbe numbers were about a quarter too high, and absorption near the edge was often only half the measured."}, "notes": ["If p, d or f levels of Pt form a band edge, spin–orbit coupling mixes them, which can brighten a weak or forbidden transition, though not one that parity forbids, and can shrink the spread between polarisations.", "If this gap lies between the filled and the empty d levels of Pt, excitations within that shell can absorb light far below it.", "The onsets share the error of HSE06's gap. We have no test on such crystals, and in our tests on nine compounds of Pd, Pt or Ir without moments, none an oxide, fluoride or chloride, HSE06 missed the measured gap by 0.3 eV on average, either way.", "Coordinates of k are in the reciprocal axes of the conventional cell.", "The remaining notes are on the crystal's structure and ground state.", "In our tests on thirteen oxides of pentavalent V, the gap in r²SCAN was from 13% narrower than the measured one to 30% wider, and more often wider."], "caution": "Some of these results are doubtful; see the notes after them.", "values": {"refractive_index_at_long_wavelengths": 2.12, "electronic_permittivity": 4.48, "refractive_index_at_589_nm": 2.2, "refractive_index_at_589_nm_by_polarisation": {"at 40° from c": 2.17, "along b": 2.2, "at 44° from a": 2.23}, "birefringence_at_long_wavelengths": 0.049, "birefringence_at_589_nm": 0.059, "abbe_number": 17, "onset_of_direct_absorption_at_1_per_μm_eV": 3.47, "onset_above_band_gap_eV": 0.17, "onset_of_direct_absorption_at_10_per_μm_eV": 4.0, "direct_absorption_at_589_nm_per_μm": 0, "efficiency_of_an_ideal_solar_cell_0.5_μm_thick_by_direct_absorption_percent": 1.3}, "structure": {"cell": {"a": 8.523, "b": 5.591, "c": 7.656, "beta": 94.34}, "sites": [["Ba", "2a", 0, 0, 0], ["Pt", "2c", 0, 0, 0.5], ["V", "4i", 0.3744, 0, 0.702], ["O", "4i", 0.2293, 0, 0.5388], ["O", "4i", 0.3129, 0, 0.902], ["O", "8j", 0.009, 0.2422, 0.3107]], "relaxed_in": "r²SCAN", "starting_structure": "a calculated one, made by putting other elements into a structure from the Materials Project or the Crystallography Open Database and relaxing it with the learned potential PET-OMat"}, "ground_state": {"method": "r²SCAN", "program": "dft", "energy_above_hull_meV_per_atom": 0, "magnetic_order": "none"}, "notes_on_the_results": {"notes": ["Every transition is moved up by 1.22 eV, which makes the least direct gap 3.47 eV, as in HSE06. The band gap in HSE06 is 3.30 eV, and without phonons nothing is absorbed between the two.", "The transition across r²SCAN's least direct gap, at a point near k = (0.53, 0, 0.13), is weak: its Kane energy 2|p|²/m is 0.40 eV, as a mean over polarisations. The first transition at that point whose mean Kane energy is 1 eV or more lies 2.44 eV higher.", "Some polarisation reaches 1 per μm at 3.47 eV, and at 3.97 eV all of them do, a spread of 0.51 eV. The first polarisation lies nearly perpendicular to the bc plane and the last along c, 84° apart.", "Up to 10 eV, the mean ε₂, smoothed, has 6 peaks, of which the lowest in energy and the most prominent are 1.6 at 4.1 eV, 7.0 at 6.4 eV, 5.7 at 7.8 eV and 6.2 at 8.3 eV.", "Spin–orbit coupling, which is left out, narrows the least direct gap by 0.05 eV, and may move the onsets by as much."]}, "run_times": {"this_property": ["HSE06 single point with band energies (12 atoms, 48 k-points, bands at 10 k-points): 19 s on 16 vCPUs (AMD EPYC).", "r²SCAN single point with independent-particle optics, 2 runs (12 atoms, 96 k-points): 17 s (1 k-point for the optics, 39 empty bands) and 5.8 min (59 empty bands) on 4 vCPUs (AMD EPYC).", "Together these used 29 vCPU-minutes."]}}